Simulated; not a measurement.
{"formula": "C7H5ONS", "space_group": "P2_1", "property": "band gap", "method": {"name": "HSE06, without phonons or spin–orbit coupling, but for the values that name the coupling", "program": "dft", "known_error": "In our tests on crystals of molecules or rare-gas atoms, HSE06's gap was 2 to 4.6 eV narrower than our G₀W₀'s and 3.8 narrower than one measured band gap, though 0.3 above one edge of absorption."}, "notes": ["HSE06's band edges were sought on its k-mesh, at points where the ground state's bands lie at or near their edges, and where its own levels pointed to a narrower gap. So a place that symmetry doesn't fix is usually taken from those bands, and is only rough.", "Coordinates of k are in the reciprocal axes of the conventional cell."], "structure": {"cell": {"a": 4.307, "b": 8.89, "c": 8.272, "beta": 92.06}, "sites": [["C", "2a", 0.0525, 0, 0.1856], ["C", "2a", 0.0716, 0.7346, 0.6832], ["C", "2a", 0.0767, 0.1555, 0.198], ["C", "2a", 0.1173, 0.4136, 0.7114], ["C", "2a", 0.2431, 0.6492, 0.5769], ["C", "2a", 0.2666, 0.493, 0.5909], ["C", "2a", 0.356, 0.0771, 0.991], ["H", "2a", 0.0575, 0.8558, 0.6742], ["H", "2a", 0.1345, 0.2926, 0.7234], ["H", "2a", 0.3626, 0.7047, 0.4806], ["H", "2a", 0.3488, 0.3048, 0.0597], ["H", "2a", 0.4048, 0.4324, 0.5056], ["O", "2a", 0.2243, 0.9529, 0.0577], ["N", "2a", 0.2674, 0.1984, 0.075], ["S", "2a", 0.4178, 0.5648, 0.1657]], "relaxed_in": "r²SCAN+rVV10", "starting_structure": "a measured one from the Crystallography Open Database"}, "values": {"band_gap_eV": 4.08, "gap_type": "indirect", "valence_top_at": "zone-boundary point k = (0.5, 0, −0.5)", "conduction_bottom_at": "Γ", "least_direct_gap_eV": 4.32, "least_direct_gap_at": "near k = (0.06, 0, −0.35)", "band_gap_with_spin_orbit_eV": 4.08}, "ground_state": {"method": "r²SCAN+rVV10", "program": "dft", "energy_above_hull_meV_per_atom": 226, "band_gap_eV": 3.37, "magnetic_order": "none"}, "notes_on_the_results": {"notes": ["Spin–orbit coupling doesn't change the gap in r²SCAN on this structure, and so is taken not to change HSE06's."]}, "run_times": {"this_property": ["HSE06 single point with band energies (30 atoms, 20 k-points, bands at 8 k-points): 19 s on 16 vCPUs (AMD EPYC).", "r²SCAN single point (30 atoms, 45 k-points): 16 s on 4 vCPUs (Intel Xeon).", "r²SCAN single point (30 atoms, 126 k-points): 16 s on 16 vCPUs (AMD EPYC).", "r²SCAN single point with band energies, 3 runs (30 atoms, 45 k-points): from 7 s (bands at 10 k-points) to 15 s (bands at 92 k-points) on 16 vCPUs (AMD EPYC), summing to 32 s.", "r²SCAN+SOC single point with band energies (30 atoms, 45 k-points, with a search for the band edges over many further k-points): 50 s on 16 vCPUs (AMD EPYC).", "Together these used 32 vCPU-minutes.", "Of these, the runs added for a study of the band edges with spin–orbit coupling (methods run: r²SCAN, r²SCAN+SOC) used 27 vCPU-minutes.", "A calculation may also rest on runs that weren't added for it."]}}